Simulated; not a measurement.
{"material": "amorphous Hf₀.₈Si₀.₂O₁.₂₂N₀.₅₂ on GaN", "family": "amorphous insulators on GaN and silicon carbide", "design": {"channel": "GaN", "host": "Hf", "guest": "Si", "share": 0.2, "nitrogen": 0.3}, "what": "one periodic stack of amorphous Hf₀.₈Si₀.₂O₁.₂₂N₀.₅₂ and GaN(0001), with two interfaces", "formula": "Ga120Hf33H18N144O55Si8", "method": "Quenched from the melt with the learned potential PET-MAD, and partly relaxed in r²SCAN with the channel's inner planes held. The barriers use this stack's line-up, HSE06 edges for the channel, and dielectric-dependent PBE0 edges for the vibrating glass. The channel is two mirrored halves, whose backs are capped with hydrogen and face each other across a gap.", "check_against_measurements": {"summary": "Barriers for holes were compared with 18 photoemission values from three groups, mostly of simple oxides on GaN. A change of insulator within one group's values was 0.63 eV off, against 1.03 eV for predicting no change, but among the metal oxides alone it was hardly better than predicting no change. Barriers for electrons failed the same check (1.6 eV off, no better than no change), and oxynitrides, the interface's own dipole and the other properties are unchecked.", "properties": {"barrier for holes": {"bar": "missed, with an error in a change of 0.63 eV, where 0.5 was allowed and predicting no change gives 1.03", "least_change_taken_as_resolved": "0.65 eV"}}, "failed": {"barrier for electrons": "an error in a change of 1.63 eV, against a bar of 0.50 and 1.60 for predicting no change"}}, "known_limit": "Against 12 measured cases on GaN and SiC, ten of this method's conduction edges were within about 0.8 eV, as often high as low. MgO's was about 3 eV too low, and that of an oxide of Al and Ti 1.5 eV too high. So a change in the barrier for electrons between insulators was no better than predicting none.", "caveats": ["By our own rule, a cell is partly crystallised if its cations' strongest Bragg peak is over half a perfect crystal's. Glassy ones have 0.15 to 0.4 of it, and some lie between.", "The hybrid's gaps of these glasses can miss those of real films by about 2 eV either way. Silica's is 9.9 eV against a measured 8.9 (Afanas'ev and Stesmans, 2000), and MgO's barriers on GaN are 2.3 eV for holes and 0.1 for electrons, against a measured 1.2 and 2.8 (Supardan and colleagues, 2019)."], "against_photoemission": "This very pair wasn't compared. In the check's HfO₂ on GaN, the barrier for holes is 0.31 eV above the median of 2 series of measurements (whose values span 1.3 eV). Nitrogen moves the valence edge, and this design may miss by another amount.", "quench_ps": 13.8, "partly_crystallised": false, "strongest_bragg_peak_of_the_cations": 0.191, "barriers_ev": {"electrons": 1.763, "holes": -0.183}, "r2scan_gap_at_one_k_point_ev": 1.603, "largest_force_left_ev_angstrom": 0.055, "structure_from_learned_potential": {"lattice_angstrom": [[9.567, 5.524, 0.0], [-9.567, 5.524, 0.0], [0.0, 0.0, 46.105]], "sites_fractional": [["Ga", 0.9999, 0.5016, 0.6131], ["Ga", 0.1667, 0.835, 0.6078], ["Ga", 0.9972, 0.9988, 0.6075], ["Ga", 0.1581, 0.3277, 0.6082], ["Ga", 0.3305, 0.6596, 0.6078], ["Ga", 0.3262, 0.1618, 0.6074], ["Ga", 0.4954, 0.497, 0.6062], ["Ga", 0.6643, 0.8282, 0.6073], ["Ga", 0.4962, 0.9948, 0.6079], ["Ga", 0.6652, 0.3311, 0.6008], ["Ga", 0.8334, 0.6645, 0.611], ["Ga", 0.8325, 0.1649, 0.6077], ["N", 0.1637, 0.6657, 0.5957], ["N", 0.3335, 0.9992, 0.5937], ["N", 0.1612, 0.1637, 0.5933], ["N", 0.328, 0.4933, 0.5933], ["N", 0.4977, 0.8285, 0.5946], ["N", 0.496, 0.3283, 0.5946], ["N", 0.6673, 0.6618, 0.5945], ["N", 0.8307, 0.9975, 0.5942], ["N", 0.6641, 0.1631, 0.5944], ["N", 0.8335, 0.4995, 0.5957], ["N", 0.9956, 0.8296, 0.5951], ["N", 0.9941, 0.336, 0.5946], ["Ga", 0.1659, 0.6661, 0.5529], ["Ga", 0.3331, 0.9996, 0.5518], ["Ga", 0.1655, 0.1667, 0.5516], ["Ga", 0.332, 0.4992, 0.5516], ["Ga", 0.4996, 0.8322, 0.5521], ["Ga", 0.4977, 0.3325, 0.5511], ["Ga", 0.6677, 0.6663, 0.5522], ["Ga", 0.8336, 0.9998, 0.5519], ["Ga", 0.6666, 0.1645, 0.5512], ["Ga", 0.8366, 0.5026, 0.5522], ["Ga", 0.9992, 0.8328, 0.5524], ["Ga", 0.9998, 0.3347, 0.5526], ["N", 0.0, 0.5, 0.5383], ["N", 0.1667, 0.8333, 0.5383], ["N", 0.0, 0.0, 0.5383], ["N", 0.1667, 0.3333, 0.5383], ["N", 0.3333, 0.6667, 0.5383], ["N", 0.3333, 0.1667, 0.5383], ["N", 0.5, 0.5, 0.5383], ["N", 0.6667, 0.8333, 0.5383], ["N", 0.5, 0.0, 0.5383], ["N", 0.6667, 0.3333, 0.5383], ["N", 0.8333, 0.6667, 0.5383], ["N", 0.8333, 0.1667, 0.5383], ["Ga", 0.0, 0.5, 0.4959], ["Ga", 0.1667, 0.8333, 0.4959], ["Ga", 0.0, 0.0, 0.4959], ["Ga", 0.1667, 0.3333, 0.4959], ["Ga", 0.3333, 0.6667, 0.4959], ["Ga", 0.3333, 0.1667, 0.4959], ["Ga", 0.5, 0.5, 0.4959], ["Ga", 0.6667, 0.8333, 0.4959], ["Ga", 0.5, 0.0, 0.4959], ["Ga", 0.6667, 0.3333, 0.4959], ["Ga", 0.8333, 0.6667, 0.4959], ["Ga", 0.8333, 0.1667, 0.4959], ["N", 0.1667, 0.6667, 0.482], ["N", 0.3333, 1.0, 0.482], ["N", 0.1667, 0.1667, 0.482], ["N", 0.3333, 0.5, 0.482], ["N", 0.5, 0.8333, 0.482], ["N", 0.5, 0.3333, 0.482], ["N", 0.6667, 0.6667, 0.482], ["N", 0.8333, 1.0, 0.482], ["N", 0.6667, 0.1667, 0.482], ["N", 0.8333, 0.5, 0.482], ["N", 0.0, 0.8333, 0.482], ["N", 1.0, 0.3333, 0.482], ["Ga", 0.1667, 0.6667, 0.4396], ["Ga", 0.3333, 1.0, 0.4396], ["Ga", 0.1667, 0.1667, 0.4396], ["Ga", 0.3333, 0.5, 0.4396], ["Ga", 0.5, 0.8333, 0.4396], ["Ga", 0.5, 0.3333, 0.4396], ["Ga", 0.6667, 0.6667, 0.4396], ["Ga", 0.8333, 1.0, 0.4396], ["Ga", 0.6667, 0.1667, 0.4396], ["Ga", 0.8333, 0.5, 0.4396], ["Ga", 0.0, 0.8333, 0.4396], ["Ga", 1.0, 0.3333, 0.4396], ["N", 0.0, 0.5, 0.4257], ["N", 0.1667, 0.8333, 0.4257], ["N", 0.0, 0.0, 0.4257], ["N", 0.1667, 0.3333, 0.4257], ["N", 0.3333, 0.6667, 0.4257], ["N", 0.3333, 0.1667, 0.4257], ["N", 0.5, 0.5, 0.4257], ["N", 0.6667, 0.8333, 0.4257], ["N", 0.5, 0.0, 0.4257], ["N", 0.6667, 0.3333, 0.4257], ["N", 0.8333, 0.6667, 0.4257], ["N", 0.8333, 0.1667, 0.4257], ["Ga", 0.0, 0.5, 0.3832], ["Ga", 0.1667, 0.8333, 0.3832], ["Ga", 0.0, 0.0, 0.3832], ["Ga", 0.1667, 0.3333, 0.3832], ["Ga", 0.3333, 0.6667, 0.3832], ["Ga", 0.3333, 0.1667, 0.3832], ["Ga", 0.5, 0.5, 0.3832], ["Ga", 0.6667, 0.8333, 0.3832], ["Ga", 0.5, 0.0, 0.3832], ["Ga", 0.6667, 0.3333, 0.3832], ["Ga", 0.8333, 0.6667, 0.3832], ["Ga", 0.8333, 0.1667, 0.3832], ["N", 0.1667, 0.6667, 0.3693], ["N", 0.3333, 1.0, 0.3693], ["N", 0.1667, 0.1667, 0.3693], ["N", 0.3333, 0.5, 0.3693], ["N", 0.5, 0.8333, 0.3693], ["N", 0.5, 0.3333, 0.3693], ["N", 0.6667, 0.6667, 0.3693], ["N", 0.8333, 1.0, 0.3693], ["N", 0.6667, 0.1667, 0.3693], ["N", 0.8333, 0.5, 0.3693], ["N", 0.0, 0.8333, 0.3693], ["N", 1.0, 0.3333, 0.3693], ["H", 0.3333, 1.0, 0.3472], ["H", 0.1667, 0.1667, 0.3472], ["H", 0.3333, 0.5, 0.3472], ["H", 0.5, 0.8333, 0.3472], ["H", 0.6667, 0.6667, 0.3472], ["H", 0.6667, 0.1667, 0.3472], ["H", 0.8333, 0.5, 0.3472], ["H", 0.0, 0.8333, 0.3472], ["H", 1.0, 0.3333, 0.3472], ["Ga", 0.0014, 0.5055, 0.9971], ["Ga", 0.1684, 0.8383, 0.9995], ["Ga", 0.9994, 0.0018, 0.0024], ["Ga", 0.1643, 0.3316, 0.9998], ["Ga", 0.3312, 0.6691, 0.0005], ["Ga", 0.3325, 0.1655, 1.0], ["Ga", 0.4984, 0.4981, 0.0036], ["Ga", 0.6619, 0.8301, 0.0018], ["Ga", 0.5026, 0.0071, 0.0013], ["Ga", 0.6718, 0.3392, 0.0014], ["Ga", 0.8364, 0.6708, 0.9986], ["Ga", 0.832, 0.1708, 0.9999], ["N", 0.1669, 0.6691, 0.0136], ["N", 0.3349, 0.003, 0.0148], ["N", 0.1666, 0.1674, 0.0143], ["N", 0.3303, 0.4997, 0.0139], ["N", 0.4997, 0.8362, 0.0139], ["N", 0.4989, 0.3325, 0.0147], ["N", 0.6681, 0.6666, 0.014], ["N", 0.8288, 1.0, 0.0132], ["N", 0.6692, 0.1717, 0.0149], ["N", 0.8382, 0.5076, 0.0137], ["N", 0.9993, 0.8358, 0.0143], ["N", 1.0, 0.3368, 0.0131], ["Ga", 0.166, 0.6665, 0.0559], ["Ga", 0.3331, 0.0001, 0.0566], ["Ga", 0.1674, 0.1673, 0.0566], ["Ga", 0.3321, 0.4997, 0.0566], ["Ga", 0.4995, 0.8336, 0.0566], ["Ga", 0.4997, 0.3322, 0.0569], ["Ga", 0.6682, 0.6668, 0.0568], ["Ga", 0.8328, 0.0005, 0.0564], ["Ga", 0.6672, 0.1674, 0.0568], ["Ga", 0.835, 0.5017, 0.056], ["Ga", 0.0002, 0.833, 0.0564], ["Ga", 0.0001, 0.3347, 0.0557], ["N", 0.0, 0.5, 0.0702], ["N", 0.1667, 0.8333, 0.0702], ["N", 0.0, 0.0, 0.0702], ["N", 0.1667, 0.3333, 0.0702], ["N", 0.3333, 0.6667, 0.0702], ["N", 0.3333, 0.1667, 0.0702], ["N", 0.5, 0.5, 0.0702], ["N", 0.6667, 0.8333, 0.0702], ["N", 0.5, 0.0, 0.0702], ["N", 0.6667, 0.3333, 0.0702], ["N", 0.8333, 0.6667, 0.0702], ["N", 0.8333, 0.1667, 0.0702], ["Ga", 0.0, 0.5, 0.1127], ["Ga", 0.1667, 0.8333, 0.1127], ["Ga", 0.0, 0.0, 0.1127], ["Ga", 0.1667, 0.3333, 0.1127], ["Ga", 0.3333, 0.6667, 0.1127], ["Ga", 0.3333, 0.1667, 0.1127], ["Ga", 0.5, 0.5, 0.1127], ["Ga", 0.6667, 0.8333, 0.1127], ["Ga", 0.5, 0.0, 0.1127], ["Ga", 0.6667, 0.3333, 0.1127], ["Ga", 0.8333, 0.6667, 0.1127], ["Ga", 0.8333, 0.1667, 0.1127], ["N", 0.1667, 0.6667, 0.1265], ["N", 0.3333, 1.0, 0.1265], ["N", 0.1667, 0.1667, 0.1265], ["N", 0.3333, 0.5, 0.1265], ["N", 0.5, 0.8333, 0.1265], ["N", 0.5, 0.3333, 0.1265], ["N", 0.6667, 0.6667, 0.1265], ["N", 0.8333, 1.0, 0.1265], ["N", 0.6667, 0.1667, 0.1265], ["N", 0.8333, 0.5, 0.1265], ["N", 0.0, 0.8333, 0.1265], ["N", 1.0, 0.3333, 0.1265], ["Ga", 0.1667, 0.6667, 0.169], ["Ga", 0.3333, 1.0, 0.169], ["Ga", 0.1667, 0.1667, 0.169], ["Ga", 0.3333, 0.5, 0.169], ["Ga", 0.5, 0.8333, 0.169], ["Ga", 0.5, 0.3333, 0.169], ["Ga", 0.6667, 0.6667, 0.169], ["Ga", 0.8333, 1.0, 0.169], ["Ga", 0.6667, 0.1667, 0.169], ["Ga", 0.8333, 0.5, 0.169], ["Ga", 0.0, 0.8333, 0.169], ["Ga", 1.0, 0.3333, 0.169], ["N", 0.0, 0.5, 0.1829], ["N", 0.1667, 0.8333, 0.1829], ["N", 0.0, 0.0, 0.1829], ["N", 0.1667, 0.3333, 0.1829], ["N", 0.3333, 0.6667, 0.1829], ["N", 0.3333, 0.1667, 0.1829], ["N", 0.5, 0.5, 0.1829], ["N", 0.6667, 0.8333, 0.1829], ["N", 0.5, 0.0, 0.1829], ["N", 0.6667, 0.3333, 0.1829], ["N", 0.8333, 0.6667, 0.1829], ["N", 0.8333, 0.1667, 0.1829], ["Ga", 0.0, 0.5, 0.2253], ["Ga", 0.1667, 0.8333, 0.2253], ["Ga", 0.0, 0.0, 0.2253], ["Ga", 0.1667, 0.3333, 0.2253], ["Ga", 0.3333, 0.6667, 0.2253], ["Ga", 0.3333, 0.1667, 0.2253], ["Ga", 0.5, 0.5, 0.2253], ["Ga", 0.6667, 0.8333, 0.2253], ["Ga", 0.5, 0.0, 0.2253], ["Ga", 0.6667, 0.3333, 0.2253], ["Ga", 0.8333, 0.6667, 0.2253], ["Ga", 0.8333, 0.1667, 0.2253], ["N", 0.1667, 0.6667, 0.2392], ["N", 0.3333, 1.0, 0.2392], ["N", 0.1667, 0.1667, 0.2392], ["N", 0.3333, 0.5, 0.2392], ["N", 0.5, 0.8333, 0.2392], ["N", 0.5, 0.3333, 0.2392], ["N", 0.6667, 0.6667, 0.2392], ["N", 0.8333, 1.0, 0.2392], ["N", 0.6667, 0.1667, 0.2392], ["N", 0.8333, 0.5, 0.2392], ["N", 0.0, 0.8333, 0.2392], ["N", 1.0, 0.3333, 0.2392], ["H", 0.3333, 1.0, 0.2613], ["H", 0.1667, 0.1667, 0.2613], ["H", 0.3333, 0.5, 0.2613], ["H", 0.5, 0.8333, 0.2613], ["H", 0.6667, 0.6667, 0.2613], ["H", 0.6667, 0.1667, 0.2613], ["H", 0.8333, 0.5, 0.2613], ["H", 0.0, 0.8333, 0.2613], ["H", 1.0, 0.3333, 0.2613], ["O", 0.9955, 0.9006, 0.9109], ["O", 0.8429, 0.2525, 0.9063], ["O", 0.6461, 0.9808, 0.692], ["Hf", 0.1763, 0.4495, 0.7623], ["Hf", 0.4684, 0.2143, 0.8773], ["Hf", 0.3545, 0.5851, 0.828], ["N", 0.2693, 0.383, 0.8463], ["N", 0.3788, 0.829, 0.6971], ["Hf", 0.278, 0.9255, 0.7166], ["O", 0.3682, 0.4689, 0.7628], ["N", 0.1661, 0.4743, 0.8057], ["O", 0.4948, 0.5053, 0.9614], ["Hf", 0.1996, 0.6563, 0.677], ["Hf", 0.9081, 0.7044, 0.8189], ["N", 0.343, 0.6446, 0.8665], ["N", 0.9254, 0.3849, 0.7663], ["O", 0.0326, 0.9722, 0.7443], ["Hf", 0.8513, 0.3902, 0.8095], ["O", 0.2632, 0.0655, 0.9043], ["N", 0.3339, 0.1733, 0.9582], ["O", 0.7838, 0.6565, 0.8538], ["O", 0.4101, 0.3494, 0.9035], ["O", 0.1693, 0.8672, 0.6475], ["N", 0.7699, 0.8173, 0.7033], ["Hf", 0.9841, 0.0439, 0.7808], ["O", 0.0898, 0.7303, 0.6975], ["O", 0.4767, 0.9188, 0.9134], ["Hf", 0.1534, 0.1408, 0.9344], ["Hf", 0.8233, 0.9825, 0.6736], ["Hf", 0.6193, 0.2836, 0.7172], ["O", 0.4892, 0.4952, 0.6461], ["O", 0.0048, 0.9883, 0.6498], ["O", 0.5386, 0.9255, 0.8131], ["Si", 0.4906, 0.6439, 0.9491], ["N", 0.0041, 0.5133, 0.956], ["O", 0.6704, 0.3658, 0.9626], ["Hf", 0.8986, 0.1353, 0.8775], ["Hf", 0.6572, 0.8088, 0.7849], ["Hf", 0.9808, 0.3218, 0.6714], ["N", 0.8978, 0.61, 0.7361], ["O", 0.1789, 0.5078, 0.913], ["O", 0.9842, 0.0147, 0.9609], ["Hf", 0.1017, 0.9647, 0.8716], ["Si", 0.2786, 0.2469, 0.828], ["Hf", 0.8473, 0.7615, 0.7414], ["N", 0.3029, 0.3191, 0.7051], ["N", 0.6385, 0.6582, 0.7545], ["N", 0.9427, 0.1551, 0.7018], ["O", 0.6419, 0.7829, 0.959], ["O", 0.8252, 0.1802, 0.9597], ["N", 0.9964, 0.5114, 0.655], ["O", 0.858, 0.7095, 0.9576], ["O", 0.8322, 0.1492, 0.6478], ["Si", 0.1597, 0.0021, 0.6593], ["Si", 0.5026, 0.9858, 0.681], ["O", 0.5168, 0.0313, 0.9616], ["O", 0.6444, 0.3898, 0.8712], ["Hf", 0.6702, 0.0929, 0.9286], ["N", 0.8634, 0.8228, 0.7899], ["N", 0.1009, 0.2396, 0.9029], ["O", 0.9931, 0.6168, 0.7924], ["O", 0.8956, 0.5091, 0.8458], ["Si", 0.6096, 0.0609, 0.8355], ["Si", 0.7979, 0.533, 0.8703], ["N", 0.4671, 0.1007, 0.6988], ["Hf", 0.4763, 0.4674, 0.726], ["Si", 0.1091, 0.3246, 0.8254], ["Hf", 0.5301, 0.0057, 0.7722], ["Hf", 0.881, 0.5578, 0.6891], ["O", 0.5397, 0.1884, 0.916], ["O", 0.2802, 0.1423, 0.8526], ["O", 0.3181, 0.6313, 0.6471], ["O", 0.1625, 0.4792, 0.6959], ["O", 0.3488, 0.9726, 0.7565], ["Hf", 0.1157, 0.155, 0.7179], ["Hf", 0.0091, 0.3509, 0.9354], ["O", 0.0762, 0.8384, 0.8401], ["O", 0.9669, 0.0172, 0.8604], ["O", 0.3667, 0.6689, 0.9607], ["O", 0.5425, 0.3508, 0.7509], ["O", 0.5435, 0.6343, 0.8114], ["Hf", 0.653, 0.638, 0.6723], ["N", 0.6565, 0.4828, 0.6982], ["N", 0.5191, 0.8325, 0.7575], ["O", 0.9626, 0.2821, 0.8413], ["O", 0.7297, 0.4802, 0.8015], ["O", 0.7149, 0.0506, 0.8575], ["O", 0.66, 0.163, 0.7456], ["O", 0.6899, 0.8193, 0.6467], ["O", 0.6833, 0.1916, 0.8116], ["Hf", 0.8658, 0.1995, 0.7434], ["O", 0.1416, 0.3006, 0.9593], ["O", 0.2866, 0.1434, 0.646], ["N", 0.0712, 0.236, 0.7538], ["O", 0.8238, 0.6424, 0.652], ["O", 0.8214, 0.3498, 0.7011], ["Hf", 0.0147, 0.6813, 0.9348], ["O", 0.464, 0.623, 0.9148], ["Hf", 0.3359, 0.9761, 0.9348], ["Hf", 0.3106, 0.4424, 0.6707], ["Hf", 0.5085, 0.3339, 0.9414], ["O", 0.1934, 0.7832, 0.9073], ["O", 0.507, 0.9967, 0.6467], ["Hf", 0.3329, 0.717, 0.9048], ["Si", 0.9904, 0.5638, 0.7585], ["O", 0.4226, 0.3142, 0.8105], ["O", 0.4967, 0.0824, 0.8538], ["O", 0.8754, 0.5847, 0.9012], ["O", 0.7783, 0.9894, 0.9138], ["O", 0.1509, 0.6098, 0.7485], ["N", 0.4761, 0.6113, 0.6972], ["Hf", 0.5612, 0.4756, 0.7867], ["Hf", 0.8395, 0.8678, 0.9363], ["N", 0.1731, 0.8502, 0.9596], ["Hf", 0.5624, 0.7974, 0.7171], ["Hf", 0.2859, 0.4297, 0.8911], ["N", 0.1339, 0.3203, 0.648], ["N", 0.1228, 0.1868, 0.8114], ["O", 0.1649, 0.0098, 0.6948], ["N", 0.798, 0.0321, 0.7721]]}, "structure_after_r2scan": {"lattice_angstrom": [[9.567, 5.524, 0.0], [-9.567, 5.524, 0.0], [0.0, 0.0, 46.105]], "sites_fractional": [["Ga", 0.002, 0.5032, 0.6135], ["Ga", 0.1679, 0.8362, 0.608], ["Ga", 0.9989, 0.9996, 0.608], ["Ga", 0.1605, 0.3288, 0.6087], ["Ga", 0.3324, 0.6612, 0.6082], ["Ga", 0.3283, 0.1632, 0.6075], ["Ga", 0.4974, 0.4989, 0.6066], ["Ga", 0.6663, 0.8299, 0.6078], ["Ga", 0.498, 0.9964, 0.6085], ["Ga", 0.6666, 0.3321, 0.6017], ["Ga", 0.8344, 0.6655, 0.6113], ["Ga", 0.8345, 0.1664, 0.6081], ["N", 0.1657, 0.6673, 0.5957], ["N", 0.3355, 0.0004, 0.5938], ["N", 0.1628, 0.1642, 0.5933], ["N", 0.3302, 0.4951, 0.5935], ["N", 0.4998, 0.8304, 0.5948], ["N", 0.4978, 0.33, 0.5946], ["N", 0.6687, 0.6633, 0.5946], ["N", 0.8329, 0.9989, 0.5944], ["N", 0.6659, 0.1643, 0.5945], ["N", 0.8349, 0.5005, 0.5958], ["N", 0.9967, 0.8306, 0.5951], ["N", 0.9963, 0.337, 0.5947], ["Ga", 0.1661, 0.6663, 0.5532], ["Ga", 0.3335, 0.9997, 0.5521], ["Ga", 0.1655, 0.1667, 0.5519], ["Ga", 0.332, 0.4991, 0.5519], ["Ga", 0.4997, 0.8324, 0.5525], ["Ga", 0.498, 0.3327, 0.5515], ["Ga", 0.6679, 0.6666, 0.5525], ["Ga", 0.8338, 1.0, 0.5522], ["Ga", 0.6667, 0.1647, 0.5516], ["Ga", 0.8366, 0.5027, 0.5525], ["Ga", 0.9993, 0.8329, 0.5527], ["Ga", 1.0, 0.3349, 0.5529], ["N", 0.0, 0.5, 0.5383], ["N", 0.1667, 0.8333, 0.5383], ["N", 0.0, 0.0, 0.5383], ["N", 0.1667, 0.3333, 0.5383], ["N", 0.3333, 0.6667, 0.5383], ["N", 0.3333, 0.1667, 0.5383], ["N", 0.5, 0.5, 0.5383], ["N", 0.6667, 0.8333, 0.5383], ["N", 0.5, 0.0, 0.5383], ["N", 0.6667, 0.3333, 0.5383], ["N", 0.8333, 0.6667, 0.5383], ["N", 0.8333, 0.1667, 0.5383], ["Ga", 0.0, 0.5, 0.4959], ["Ga", 0.1667, 0.8333, 0.4959], ["Ga", 0.0, 0.0, 0.4959], ["Ga", 0.1667, 0.3333, 0.4959], ["Ga", 0.3333, 0.6667, 0.4959], ["Ga", 0.3333, 0.1667, 0.4959], ["Ga", 0.5, 0.5, 0.4959], ["Ga", 0.6667, 0.8333, 0.4959], ["Ga", 0.5, 0.0, 0.4959], ["Ga", 0.6667, 0.3333, 0.4959], ["Ga", 0.8333, 0.6667, 0.4959], ["Ga", 0.8333, 0.1667, 0.4959], ["N", 0.1667, 0.6667, 0.482], ["N", 0.3333, 1.0, 0.482], ["N", 0.1667, 0.1667, 0.482], ["N", 0.3333, 0.5, 0.482], ["N", 0.5, 0.8333, 0.482], ["N", 0.5, 0.3333, 0.482], ["N", 0.6667, 0.6667, 0.482], ["N", 0.8333, 1.0, 0.482], ["N", 0.6667, 0.1667, 0.482], ["N", 0.8333, 0.5, 0.482], ["N", 0.0, 0.8333, 0.482], ["N", 1.0, 0.3333, 0.482], ["Ga", 0.1667, 0.6667, 0.4396], ["Ga", 0.3333, 1.0, 0.4396], ["Ga", 0.1667, 0.1667, 0.4396], ["Ga", 0.3333, 0.5, 0.4396], ["Ga", 0.5, 0.8333, 0.4396], ["Ga", 0.5, 0.3333, 0.4396], ["Ga", 0.6667, 0.6667, 0.4396], ["Ga", 0.8333, 1.0, 0.4396], ["Ga", 0.6667, 0.1667, 0.4396], ["Ga", 0.8333, 0.5, 0.4396], ["Ga", 0.0, 0.8333, 0.4396], ["Ga", 1.0, 0.3333, 0.4396], ["N", 0.0, 0.5, 0.4257], ["N", 0.1667, 0.8333, 0.4257], ["N", 0.0, 0.0, 0.4257], ["N", 0.1667, 0.3333, 0.4257], ["N", 0.3333, 0.6667, 0.4257], ["N", 0.3333, 0.1667, 0.4257], ["N", 0.5, 0.5, 0.4257], ["N", 0.6667, 0.8333, 0.4257], ["N", 0.5, 0.0, 0.4257], ["N", 0.6667, 0.3333, 0.4257], ["N", 0.8333, 0.6667, 0.4257], ["N", 0.8333, 0.1667, 0.4257], ["Ga", 0.0, 0.5, 0.3832], ["Ga", 0.1667, 0.8333, 0.3832], ["Ga", 0.0, 0.0, 0.3832], ["Ga", 0.1667, 0.3333, 0.3832], ["Ga", 0.3333, 0.6667, 0.3832], ["Ga", 0.3333, 0.1667, 0.3832], ["Ga", 0.5, 0.5, 0.3832], ["Ga", 0.6667, 0.8333, 0.3832], ["Ga", 0.5, 0.0, 0.3832], ["Ga", 0.6667, 0.3333, 0.3832], ["Ga", 0.8333, 0.6667, 0.3832], ["Ga", 0.8333, 0.1667, 0.3832], ["N", 0.1667, 0.6667, 0.3693], ["N", 0.3333, 1.0, 0.3693], ["N", 0.1667, 0.1667, 0.3693], ["N", 0.3333, 0.5, 0.3693], ["N", 0.5, 0.8333, 0.3693], ["N", 0.5, 0.3333, 0.3693], ["N", 0.6667, 0.6667, 0.3693], ["N", 0.8333, 1.0, 0.3693], ["N", 0.6667, 0.1667, 0.3693], ["N", 0.8333, 0.5, 0.3693], ["N", 0.0, 0.8333, 0.3693], ["N", 1.0, 0.3333, 0.3693], ["H", 0.3333, 1.0, 0.3472], ["H", 0.1667, 0.1667, 0.3472], ["H", 0.3333, 0.5, 0.3472], ["H", 0.5, 0.8333, 0.3472], ["H", 0.6667, 0.6667, 0.3472], ["H", 0.6667, 0.1667, 0.3472], ["H", 0.8333, 0.5, 0.3472], ["H", 0.0, 0.8333, 0.3472], ["H", 1.0, 0.3333, 0.3472], ["Ga", 0.0035, 0.5046, 0.9971], ["Ga", 0.1706, 0.839, 0.9994], ["Ga", 0.9997, 0.0012, 0.0022], ["Ga", 0.1652, 0.33, 0.9997], ["Ga", 0.3327, 0.6684, 0.0005], ["Ga", 0.334, 0.1652, 0.9995], ["Ga", 0.4999, 0.4978, 0.0031], ["Ga", 0.6636, 0.8299, 0.0014], ["Ga", 0.5046, 0.007, 0.001], ["Ga", 0.673, 0.339, 0.0013], ["Ga", 0.8383, 0.6702, 0.9985], ["Ga", 0.8334, 0.1705, 0.9997], ["N", 0.1689, 0.6694, 0.0137], ["N", 0.3373, 0.0034, 0.0148], ["N", 0.1676, 0.1662, 0.0143], ["N", 0.3317, 0.4988, 0.0139], ["N", 0.5014, 0.836, 0.0139], ["N", 0.5002, 0.3326, 0.0147], ["N", 0.6695, 0.6663, 0.0139], ["N", 0.8297, 0.9995, 0.0133], ["N", 0.6708, 0.1719, 0.0149], ["N", 0.8399, 0.5073, 0.0137], ["N", 0.0005, 0.8355, 0.0143], ["N", 0.0015, 0.3359, 0.0133], ["Ga", 0.1663, 0.6667, 0.0557], ["Ga", 0.3335, 0.0003, 0.0564], ["Ga", 0.1675, 0.1671, 0.0564], ["Ga", 0.3321, 0.4995, 0.0564], ["Ga", 0.4998, 0.8339, 0.0564], ["Ga", 0.4997, 0.3322, 0.0566], ["Ga", 0.6683, 0.6667, 0.0565], ["Ga", 0.8327, 0.0005, 0.0563], ["Ga", 0.6673, 0.1674, 0.0566], ["Ga", 0.8352, 0.5017, 0.0558], ["Ga", 0.0001, 0.8329, 0.0562], ["Ga", 0.0002, 0.3345, 0.0556], ["N", 0.0, 0.5, 0.0702], ["N", 0.1667, 0.8333, 0.0702], ["N", 0.0, 0.0, 0.0702], ["N", 0.1667, 0.3333, 0.0702], ["N", 0.3333, 0.6667, 0.0702], ["N", 0.3333, 0.1667, 0.0702], ["N", 0.5, 0.5, 0.0702], ["N", 0.6667, 0.8333, 0.0702], ["N", 0.5, 0.0, 0.0702], ["N", 0.6667, 0.3333, 0.0702], ["N", 0.8333, 0.6667, 0.0702], ["N", 0.8333, 0.1667, 0.0702], ["Ga", 0.0, 0.5, 0.1127], ["Ga", 0.1667, 0.8333, 0.1127], ["Ga", 0.0, 0.0, 0.1127], ["Ga", 0.1667, 0.3333, 0.1127], ["Ga", 0.3333, 0.6667, 0.1127], ["Ga", 0.3333, 0.1667, 0.1127], ["Ga", 0.5, 0.5, 0.1127], ["Ga", 0.6667, 0.8333, 0.1127], ["Ga", 0.5, 0.0, 0.1127], ["Ga", 0.6667, 0.3333, 0.1127], ["Ga", 0.8333, 0.6667, 0.1127], ["Ga", 0.8333, 0.1667, 0.1127], ["N", 0.1667, 0.6667, 0.1265], ["N", 0.3333, 1.0, 0.1265], ["N", 0.1667, 0.1667, 0.1265], ["N", 0.3333, 0.5, 0.1265], ["N", 0.5, 0.8333, 0.1265], ["N", 0.5, 0.3333, 0.1265], ["N", 0.6667, 0.6667, 0.1265], ["N", 0.8333, 1.0, 0.1265], ["N", 0.6667, 0.1667, 0.1265], ["N", 0.8333, 0.5, 0.1265], ["N", 0.0, 0.8333, 0.1265], ["N", 1.0, 0.3333, 0.1265], ["Ga", 0.1667, 0.6667, 0.169], ["Ga", 0.3333, 1.0, 0.169], ["Ga", 0.1667, 0.1667, 0.169], ["Ga", 0.3333, 0.5, 0.169], ["Ga", 0.5, 0.8333, 0.169], ["Ga", 0.5, 0.3333, 0.169], ["Ga", 0.6667, 0.6667, 0.169], ["Ga", 0.8333, 1.0, 0.169], ["Ga", 0.6667, 0.1667, 0.169], ["Ga", 0.8333, 0.5, 0.169], ["Ga", 0.0, 0.8333, 0.169], ["Ga", 1.0, 0.3333, 0.169], ["N", 0.0, 0.5, 0.1829], ["N", 0.1667, 0.8333, 0.1829], ["N", 0.0, 0.0, 0.1829], ["N", 0.1667, 0.3333, 0.1829], ["N", 0.3333, 0.6667, 0.1829], ["N", 0.3333, 0.1667, 0.1829], ["N", 0.5, 0.5, 0.1829], ["N", 0.6667, 0.8333, 0.1829], ["N", 0.5, 0.0, 0.1829], ["N", 0.6667, 0.3333, 0.1829], ["N", 0.8333, 0.6667, 0.1829], ["N", 0.8333, 0.1667, 0.1829], ["Ga", 0.0, 0.5, 0.2253], ["Ga", 0.1667, 0.8333, 0.2253], ["Ga", 0.0, 0.0, 0.2253], ["Ga", 0.1667, 0.3333, 0.2253], ["Ga", 0.3333, 0.6667, 0.2253], ["Ga", 0.3333, 0.1667, 0.2253], ["Ga", 0.5, 0.5, 0.2253], ["Ga", 0.6667, 0.8333, 0.2253], ["Ga", 0.5, 0.0, 0.2253], ["Ga", 0.6667, 0.3333, 0.2253], ["Ga", 0.8333, 0.6667, 0.2253], ["Ga", 0.8333, 0.1667, 0.2253], ["N", 0.1667, 0.6667, 0.2392], ["N", 0.3333, 1.0, 0.2392], ["N", 0.1667, 0.1667, 0.2392], ["N", 0.3333, 0.5, 0.2392], ["N", 0.5, 0.8333, 0.2392], ["N", 0.5, 0.3333, 0.2392], ["N", 0.6667, 0.6667, 0.2392], ["N", 0.8333, 1.0, 0.2392], ["N", 0.6667, 0.1667, 0.2392], ["N", 0.8333, 0.5, 0.2392], ["N", 0.0, 0.8333, 0.2392], ["N", 1.0, 0.3333, 0.2392], ["H", 0.3333, 1.0, 0.2613], ["H", 0.1667, 0.1667, 0.2613], ["H", 0.3333, 0.5, 0.2613], ["H", 0.5, 0.8333, 0.2613], ["H", 0.6667, 0.6667, 0.2613], ["H", 0.6667, 0.1667, 0.2613], ["H", 0.8333, 0.5, 0.2613], ["H", 0.0, 0.8333, 0.2613], ["H", 1.0, 0.3333, 0.2613], ["O", 0.0087, 0.9141, 0.9115], ["O", 0.8519, 0.2509, 0.9064], ["O", 0.6521, 0.9865, 0.6924], ["Hf", 0.1765, 0.45, 0.7622], ["Hf", 0.4818, 0.2216, 0.8765], ["Hf", 0.3558, 0.5856, 0.8267], ["N", 0.2803, 0.3854, 0.8453], ["N", 0.3861, 0.8336, 0.6976], ["Hf", 0.2809, 0.928, 0.7167], ["O", 0.3694, 0.474, 0.7642], ["N", 0.1566, 0.4678, 0.8063], ["O", 0.498, 0.5046, 0.9612], ["Hf", 0.2081, 0.6579, 0.6781], ["Hf", 0.9205, 0.7105, 0.8187], ["N", 0.3465, 0.6392, 0.8656], ["N", 0.936, 0.3919, 0.765], ["O", 0.0396, 0.9736, 0.7441], ["Hf", 0.8846, 0.4041, 0.8103], ["O", 0.2729, 0.0672, 0.9039], ["N", 0.3378, 0.1731, 0.958], ["O", 0.7982, 0.6619, 0.854], ["O", 0.4245, 0.3566, 0.9024], ["O", 0.1726, 0.8718, 0.6472], ["N", 0.7731, 0.8206, 0.7033], ["Hf", 0.9919, 0.0447, 0.7809], ["O", 0.0986, 0.7346, 0.6973], ["O", 0.4834, 0.917, 0.9132], ["Hf", 0.154, 0.1308, 0.9339], ["Hf", 0.8261, 0.9853, 0.6743], ["Hf", 0.6261, 0.2895, 0.7179], ["O", 0.4929, 0.4974, 0.6463], ["O", 0.0097, 0.9933, 0.6498], ["O", 0.5519, 0.9406, 0.8125], ["Si", 0.4948, 0.6441, 0.949], ["N", 0.0132, 0.5138, 0.9563], ["O", 0.6723, 0.3663, 0.9627], ["Hf", 0.9045, 0.1307, 0.8776], ["Hf", 0.6632, 0.8127, 0.7854], ["Hf", 0.9859, 0.3245, 0.6717], ["N", 0.9061, 0.617, 0.736], ["O", 0.1872, 0.5073, 0.9129], ["O", 0.9822, 0.0097, 0.9613], ["Hf", 0.1131, 0.9704, 0.8708], ["Si", 0.2913, 0.25, 0.8273], ["Hf", 0.8531, 0.7657, 0.7416], ["N", 0.3089, 0.321, 0.7061], ["N", 0.6445, 0.6614, 0.7553], ["N", 0.9461, 0.1579, 0.7021], ["O", 0.6462, 0.7825, 0.9592], ["O", 0.8286, 0.1809, 0.9598], ["N", 0.0021, 0.5149, 0.6551], ["O", 0.8642, 0.7084, 0.9577], ["O", 0.8378, 0.1544, 0.6478], ["Si", 0.1645, 0.0067, 0.6593], ["Si", 0.5088, 0.9916, 0.6817], ["O", 0.5214, 0.0308, 0.9615], ["O", 0.6605, 0.3941, 0.8712], ["Hf", 0.6765, 0.0933, 0.9282], ["N", 0.8706, 0.8252, 0.7899], ["N", 0.1114, 0.2376, 0.9028], ["O", 0.007, 0.6242, 0.7919], ["O", 0.9164, 0.5189, 0.8469], ["Si", 0.6276, 0.0741, 0.8352], ["Si", 0.8127, 0.5382, 0.8702], ["N", 0.4736, 0.1052, 0.6998], ["Hf", 0.478, 0.4717, 0.7281], ["Si", 0.1171, 0.3213, 0.8257], ["Hf", 0.5289, 0.005, 0.7716], ["Hf", 0.8864, 0.5612, 0.6889], ["O", 0.5463, 0.188, 0.9156], ["O", 0.2905, 0.146, 0.8524], ["O", 0.3237, 0.637, 0.6473], ["O", 0.1657, 0.4778, 0.6963], ["O", 0.3462, 0.9705, 0.7568], ["Hf", 0.1194, 0.1574, 0.7181], ["Hf", 0.0183, 0.3513, 0.9351], ["O", 0.0906, 0.8429, 0.8403], ["O", 0.9705, 0.0121, 0.8598], ["O", 0.3708, 0.6669, 0.9612], ["O", 0.5524, 0.3593, 0.7518], ["O", 0.5483, 0.6367, 0.8118], ["Hf", 0.6562, 0.6399, 0.673], ["N", 0.664, 0.4874, 0.6984], ["N", 0.5235, 0.8344, 0.7579], ["O", 0.9744, 0.2783, 0.8432], ["O", 0.7488, 0.49, 0.8029], ["O", 0.7204, 0.0483, 0.8582], ["O", 0.6641, 0.166, 0.7466], ["O", 0.6954, 0.8225, 0.6468], ["O", 0.7148, 0.2109, 0.8139], ["Hf", 0.869, 0.1997, 0.7438], ["O", 0.1409, 0.2948, 0.9598], ["O", 0.2921, 0.1485, 0.6461], ["N", 0.0744, 0.2366, 0.754], ["O", 0.8262, 0.6443, 0.6518], ["O", 0.8256, 0.3546, 0.701], ["Hf", 0.0233, 0.681, 0.9353], ["O", 0.4698, 0.6249, 0.9147], ["Hf", 0.3427, 0.9742, 0.9339], ["Hf", 0.3162, 0.4413, 0.6716], ["Hf", 0.5117, 0.3322, 0.9407], ["O", 0.2005, 0.783, 0.9078], ["O", 0.5126, 0.003, 0.6472], ["Hf", 0.3389, 0.7156, 0.9035], ["Si", 0.0002, 0.5706, 0.7578], ["O", 0.4386, 0.3182, 0.811], ["O", 0.5112, 0.0927, 0.8528], ["O", 0.8849, 0.5897, 0.9017], ["O", 0.7832, 0.9867, 0.9142], ["O", 0.1614, 0.6175, 0.7482], ["N", 0.4793, 0.6117, 0.6979], ["Hf", 0.5809, 0.4828, 0.7882], ["Hf", 0.844, 0.8643, 0.9358], ["N", 0.1788, 0.8535, 0.9596], ["Hf", 0.565, 0.8001, 0.7173], ["Hf", 0.2938, 0.4286, 0.8904], ["N", 0.1393, 0.3234, 0.6484], ["N", 0.1342, 0.1873, 0.8111], ["O", 0.1705, 0.0139, 0.6946], ["N", 0.806, 0.0322, 0.7721]]}, "definitions": "The barrier for holes is the channel's valence edge less the insulator's, and that for electrons is the insulator's conduction edge less the channel's. By our own rule, the glass's valence edge passes over one filled level for every 20 anions, which in oxides usually puts it 0.2 to 0.7 eV under the highest, and with nitrogen can put it further. Its conduction edge passes over up to as many empty levels that are spread over fewer than ten atoms.", "run_times": ["r²SCAN and HSE06 on the channel's crystal (4 atoms): 11 s on 16 vCPUs (Intel Xeon).", "melt, quench and vibrations of the glass with PET-MAD, 6 runs (107 atoms): 1,680 to 2,233 s each on 4 vCPUs (AMD EPYC).", "r²SCAN relaxation of the glass in the DFT code, 6 runs (107 atoms): 261 to 727 s each on 16 vCPUs (AMD EPYC, Intel Xeon).", "levels of the glass in the DFT code, once with HSE06 and twice with dielectric-dependent PBE0, 6 runs (107 atoms): 474 to 997 s each on 16 vCPUs (AMD EPYC, Intel Xeon).", "melt and quench of the insulator on the channel with PET-MAD, 10 runs (288 atoms): 1,169 to 2,552 s each on 16 vCPUs (AMD EPYC).", "r²SCAN relaxation of the stack in the DFT code, 10 runs (378 atoms): 394 to 1,116 s each on 16 vCPUs (AMD EPYC, Intel Xeon)."]}